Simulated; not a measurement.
{"formula": "Li2CeCu2S4", "space_group": "C2/m", "property": "band gap", "method": {"name": "HSE06, without phonons or spin–orbit coupling, but for the values that name the coupling", "program": "dft", "known_error": "In our three tests on gaps that end in an empty f level, HSE06 without spin–orbit coupling lay 0 to 1.1 eV above the measured optical gap."}, "notes": ["HSE06's band edges were sought on its k-mesh, at points where the ground state's bands lie at or near their edges, and where its own levels pointed to a narrower gap. So a place that symmetry doesn't fix is usually taken from those bands, and is only rough.", "The change that spin–orbit coupling makes to the gap is from HSE06 made self-consistent with it.", "Coordinates of k are in the reciprocal axes of the conventional cell.", "The remaining notes are on the crystal's structure and ground state.", "r²SCAN leaves the 4f electron of trivalent Ce at the Fermi level, which can make an insulator a metal. A partly filled 4f shell has several states in r²SCAN, and a calculation can end in one that is up to 0.1 eV per atom above the lowest."], "caution": "The crystal's structure or ground state is in some doubt; see the notes after the results.", "values": {"band_gap_eV": 1.4, "gap_type": "indirect", "valence_top_at": "Γ", "conduction_bottom_at": "near k = (0.33, 0.33, 0)", "least_direct_gap_eV": 1.5, "least_direct_gap_at": "zone-boundary point k = (1, 0, 0)", "band_gap_with_spin_orbit_eV": 1.31, "conduction_bottom_with_spin_orbit_at": "near k = (0.67, 0.4, −0.67)", "least_direct_gap_with_spin_orbit_eV": 1.44}, "structure": {"cell": {"a": 13.853, "b": 3.792, "c": 7.558, "beta": 120.94}, "sites": [["Li", "4i", 0.1413, 0, 0.7191], ["Ce", "2a", 0, 0, 0], ["Cu", "4i", 0.325, 0, 0.6189], ["S", "4i", 0.228, 0, 0.257], ["S", "4i", 0.4848, 0, 0.2467]], "relaxed_in": "r²SCAN", "starting_structure": "a calculated one from the Alexandria database"}, "ground_state": {"method": "r²SCAN", "program": "dft", "energy_above_hull_meV_per_atom": 41, "band_gap_eV": 0.44, "magnetic_order": "none"}, "notes_on_the_results": {"notes": ["The remaining notes are on the crystal's structure and ground state.", "Its Ce comes out tetravalent, with no moment, which is doubtful in a compound without N, O, F or Cl: in our tests Ce was trivalent in all 30 such compounds that had a gap and a measured structure, though most of their formulas ask for that. So the real crystal, if it exists, may have moments on Ce, and then a narrower gap or none, whatever the method's usual error."]}, "run_times": {"this_property": ["HSE06 single point with band energies, 2 runs (9 atoms): 78 s (60 k-points, bands at 5 k-points) and 3.9 min (108 k-points, bands at 7 k-points) on 16 vCPUs (Intel Xeon).", "r²SCAN+SOC single point with band energies (9 atoms, 80 k-points, with a search for the band edges over many further k-points): 14 s on 16 vCPUs (Intel Xeon).", "HSE06+SOC single point with band energies (9 atoms, 60 k-points, bands at 1 k-point): 8.1 min on 16 vCPUs (Intel Xeon).", "Together these used 3.6 vCPU-hours."]}}